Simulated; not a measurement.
{"formula": "Na2NpGeO6", "space_group": "P4_2/m", "property": "orbital make-up of the electronic states", "method": {"name": "r²SCAN+U (U = 1 eV on Np), with Löwdin's projections of the states", "program": "dft", "known_error": "We haven't tested it with a U on an f shell, and without a U another choice of orbitals often changes a share by 10 to 60% of itself, and typically moves a centre by 0.1 eV, or by 0.3 for an early metal's d and 0.7 for a metal's p."}, "notes": ["The DFT code projects the states on free atoms' orbitals, made orthogonal by Löwdin's method, and our own script averages over energy, so counts and shares are approximate.", "A shell's centre is the mean energy of the middle 80% of its filled states, over all its element's atoms, and its marks are the means around their 10% and 90% points. Its count includes its share of the bonds, so a formally empty shell has one too.", "What a shell has below the lowest energy that is counted, as in the 2s bands of N, O and F, is left out, so its count can be short.", "Energies are from the valence-band top, and states are counted down to −12 eV, or −17 for Ge 4s. A shell may have gaps between its marks, so its centre is a mean and needn't be a level. Weight in a distant band can pull a mark far out, and the centre too.", "The U lowers the filled states of the shell that it acts on and raises the empty ones, so these figures depend on its size.", "In reality the 5f states of Np are much changed by spin–orbit coupling and by correlation, which are left out, so their figures are only a rough guide.", "The shares of the highest filled and the lowest empty state are means over any states that are degenerate with them. Those within 0.3 eV can differ, since a flatter band nearby can outweigh that state.", "The rest of the states lies in shells that aren't named, such as most elements' outer s, or in no orbital, as between the atoms. Most metals' empty p shells aren't projected on, so their neighbours' counts and shares take in part of that weight.", "The d shell of Np is wide enough to take in part of the neighbours' states, so its weight in the filled states can be too high.", "The remaining notes are on the crystal's structure and ground state.", "The ground state's moments on neptunium are the spins alone, without the orbital moments that spin–orbit coupling brings. The real moments on neptunium, and their order, may be quite different, or they may vanish.", "With spin–orbit coupling a gap in r²SCAN+U is usually too narrow, so it needn't be nearer the real one than the gap without.", "r²SCAN+U can choose the wrong magnetic order, or give one to a crystal that really has none."], "caution": "The crystal's structure or ground state is in some doubt; see the notes after the results.", "values": {"filled_shells": {"Np 6d": {"electrons_per_atom": 1.7, "centre_eV": -3.31, "lower_mark_eV": -4.7, "upper_mark_eV": -1.8}, "Np 5f": {"electrons_per_atom": 3.6, "centre_eV": -1.35, "lower_mark_eV": -3.2, "upper_mark_eV": 0.0}, "Ge 4s": {"electrons_per_atom": 0.6, "centre_eV": -6.51, "lower_mark_eV": -11.7, "upper_mark_eV": -5.5}, "Ge 4p": {"electrons_per_atom": 1.0, "centre_eV": -3.53, "lower_mark_eV": -4.3, "upper_mark_eV": -1.9}, "O 2p": {"electrons_per_atom": 4.7, "centre_eV": -2.14, "lower_mark_eV": -4.2, "upper_mark_eV": -0.6}}, "shares_within_0.3_eV_of_the_valence_band_top_percent": {"Np 5f": 77, "O 2p": 21, "the rest": 2}, "shares_within_0.3_eV_of_the_conduction_band_bottom_percent": {"Np 5f": 88, "O 2p": 9, "the rest": 2}, "shares_of_the_highest_filled_state_percent": {"Np 5f": 92, "O 2p": 7, "the rest": 1}, "shares_of_the_lowest_empty_state_percent": {"Np 5f": 92, "Ge 4s": 3, "O 2p": 2, "the rest": 3}, "other_spins_edge_below_the_valence_band_top_eV": 0.24, "other_spins_edge_above_the_conduction_band_bottom_eV": 0.1, "top_and_bottom_have_opposite_spins": false}, "structure": {"cell": {"a": 5.36, "c": 9.605}, "sites": [["Na", "2c", 0, 0.5, 0], ["Na", "2e", 0, 0, 0.25], ["Np", "2d", 0, 0.5, 0.5], ["Ge", "2f", 0.5, 0.5, 0.25], ["O", "4j", 0.2027, 0.158, 0], ["O", "8k", 0.2689, 0.3395, 0.3453]], "relaxed_in": "r²SCAN+U (U = 1 eV on Np)", "starting_structure": "a guess, made by putting other elements into another crystal's structure, and relaxing or resizing it with learned potentials"}, "ground_state": {"method": "r²SCAN+U", "program": "dft", "energy_above_hull_meV_per_atom": 0, "magnetic_order": "ferromagnetic", "kind_of_order_is_decided_in_this_method": false}, "notes_on_the_results": {"notes": ["The remaining notes are on the crystal's structure and ground state.", "The magnetic order is undecided, since the lowest states are too close to rank with confidence.", "The gap depends on the order: in r²SCAN+U and on the same k-points, another state, with opposed spins and no net moment, has a gap that is 0.06 eV wider.", "The electrons with a U may settle in several states, and this is the lowest that a search found in this cell."]}, "run_times": {"this_property": ["r²SCAN+U single point with density of states (20 atoms, 75 k-points, 726-point k-mesh for the density of states, spin-polarised): 1.7 min on 16 vCPUs (Intel Xeon)."]}}